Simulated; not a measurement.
{"formula": "Zn2SnGeN4", "space_group": "I-4", "property": "second-order optical susceptibility", "method": {"name": "r²SCAN perturbation theory to third order, for the electrons at low frequency with the ions held", "program": "The DFT code, with our own scripts for the figures over directions", "known_error": "In our tests on CdTe, ZnGeP₂, GaAs and ZnO, whose gaps in r²SCAN are under 1.5 eV, the largest entries were 1.2, 1.2, 1.35 and 3.2 times those measured with infrared light (ZnO's by Zu et al., arXiv:2304.14532), and a smaller entry was far rougher."}, "notes": ["The response has local fields but no excitons, and keeps r²SCAN's own gap, which is about 1.2 eV on its k-mesh, though a mesh can miss the band edges.", "d is half of χ⁽²⁾, in Voigt's notation with x, y and z along a, b and c. Symmetry, and Kleinman's at low frequency, gives the entries that aren't listed, and all change sign in the inverted crystal.", "A powder's d is Kurtz and Perry's root mean square over orientations, which ignores phase matching. The largest d is a size, without its sign.", "Miller's ratio is the powder's d over the cube of the mean linear susceptibility.", "The values leave out spin–orbit coupling.", "The remaining notes are on the crystal's structure and ground state.", "The gap in r²SCAN is typically 20 to 30% too narrow, by our tests."], "values": {"powder_d_pm_per_V": 4.75, "largest_d_with_pump_and_harmonic_polarised_alike_pm_per_V": 6.48, "light_polarised_for_that_d": "at θ = 55° from z and φ = 8° from x", "d_pm_per_V": {"d31": -5.38, "d14": -1.62}, "refractive_indices_for_light_polarised": {"across c": 2.532, "along c": 2.551}, "miller_ratio_pm_per_V": 0.029}, "structure": {"cell": {"a": 4.647, "c": 9.166}, "sites": [["Zn", "2a", 0, 0, 0], ["Zn", "2c", 0, 0.5, 0.25], ["Sn", "2b", 0, 0, 0.5], ["Ge", "2d", 0, 0.5, 0.75], ["N", "8g", 0.2306, 0.2647, 0.8673]], "relaxed_in": "r²SCAN", "starting_structure": "a calculated one from the Open Quantum Materials Database"}, "ground_state": {"method": "r²SCAN", "program": "dft", "energy_above_hull_meV_per_atom": 15, "magnetic_order": "none"}, "run_times": {"this_property": ["r²SCAN DFPT Raman tensors and χ⁽²⁾ with their ground state (8 atoms, 5×5×5 k-mesh, 10×10×10 k-mesh for the density and further k-points of its own for the field's response): 4.2 min on 16 vCPUs (AMD EPYC)."]}}